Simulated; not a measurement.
{"formula": "BaAs", "space_group": "Immm", "property": "spin–orbit splittings at the band edges", "method": {"name": "r²SCAN with spin–orbit coupling", "program": "dft", "known_error": "In our tests on 11 semiconductors with no atom heavier than tellurium, r²SCAN's split-off energies were typically 5% under the measured ones (in Carrier and Wei, arXiv:cond-mat/0403409), while its gaps are usually too narrow, and its spin splittings have had only one test against measurement (Sakano et al., arXiv:1205.3005)."}, "notes": ["The bands, and so the gap, were made self-consistent with spin–orbit coupling, with no atom moved.", "The crystal has an inversion, which with time reversal keeps every level twofold, so no band's spins are split.", "Coordinates of k are in the reciprocal axes of the conventional cell."], "caution": "The crystal's structure or ground state is in some doubt; see the notes after the results.", "structure": {"cell": {"a": 4.859, "b": 7.247, "c": 8.543}, "sites": [["Ba", "4i", 0, 0, 0.2706], ["As", "4g", 0, 0.3293, 0]], "relaxed_in": "r²SCAN+rVV10", "starting_structure": "a calculated one from the Open Quantum Materials Database"}, "values": {"r²SCAN_gap_without_the_coupling_eV": 0.46, "r²SCAN_gap_with_the_coupling_eV": 0.45, "valence_top_at": "near zone-boundary point k = (0, 0, 1)", "conduction_bottom_at": "near k = (0, 0.49, 0)", "valence_spin_splitting_meV": 0, "valence_spin_splitting_coefficient_α_eV_Å": 0, "conduction_spin_splitting_meV": 0, "conduction_spin_splitting_coefficient_α_eV_Å": 0}, "ground_state": {"method": "r²SCAN+rVV10", "program": "dft", "energy_above_hull_meV_per_atom": 48, "magnetic_order": "none"}, "notes_on_the_results": {"notes": ["Without the coupling, neither edge is a threefold level that lies clear of the other bands, so no split-off energy is given.", "The remaining notes are on the crystal's structure and ground state.", "Another structure of this formula, one built by analogy with a form of SrAs, in space group P-62m, lies 47 meV per atom below the crystal.", "In r²SCAN+rVV10, a gap as narrow as this crystal's is often half the real one, or less."]}, "run_times": {"this_property": ["r²SCAN single point, 2 runs (4 atoms): 4 s (72 k-points) and 6 s (288 k-points) on 4 vCPUs (AMD EPYC).", "r²SCAN single point with band energies, 2 runs (4 atoms, 192 k-points): 8 s (bands at 21 k-points) and 11 s (bands at 137 k-points) on 4 vCPUs (AMD EPYC).", "r²SCAN+SOC single point with band energies (4 atoms, 96 k-points, with a search for the band edges over many further k-points): 11 s on 16 vCPUs (AMD EPYC).", "Together these used 4.9 vCPU-minutes."]}}